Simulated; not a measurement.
{"formula": "SrNi2P4", "space_group": "Fddd", "property": "surface energy and work function", "of": {"face": "(0 0 1)", "terminations": ["Sr, with 2 P at 1.08 Å beneath it as cut", "2 P, with Ni at 1.19 Å beneath it as cut"]}, "method": {"name": "r²SCAN on a slab", "program": "dft", "known_error": "In our r²SCAN tests, work functions were 0.2 eV too low on average and up to 0.7 (37 faces of 16 crystals), and five elements' mean surface energies within 21% of measurement; compounds' are untested."}, "notes": ["The surface stress is rough: in our test on one face of a metal, it went from 0.8 to 1.9 N/m with the mesh and the thickness.", "The slab's two sides differ, so its energy and stress are their means, and any pair of numbers is in the order of the terminations.", "The slab is bare and stoichiometric. A learned potential (PET-OMat) chose its cut and starting positions, from which r²SCAN relaxed it, with its middle held. A reconstruction may have been missed, and no other thickness was tried."], "structure": {"origin_choice": 2, "cell": {"a": 5.188, "b": 9.526, "c": 18.895}, "sites": [["Sr", "8a", 0.125, 0.125, 0.125], ["Ni", "16g", 0.125, 0.125, 0.505], ["P", "32h", 0.0646, 0.3176, 0.5681]], "relaxed_in": "r²SCAN", "starting_structure": "a calculated one from the Materials Project", "slab": {"atoms": 28, "thickness_A": 18.9, "surface_cell": {"a": 5.19, "b": 5.42, "gamma": 61.4}}}, "values": {"mean_surface_energy_J_per_m2": 0.92, "work_function_eV": [2.17, 5.35], "mean_tensile_surface_stress_averaged_over_directions_N_per_m": -1.1, "outer_atoms_move_out_from_slab_middle_A": [{"Sr": -0.5}, {"P": -0.23}]}, "ground_state": {"method": "r²SCAN", "program": "dft", "energy_above_hull_meV_per_atom": 0, "magnetic_order": "none"}, "notes_on_the_results": {"notes": ["The cut breaks 16.2 Sr–P (3.12 to 3.14 Å) and 8.1 P–P (2.24 Å) bonds per nm², besides 16.2 Sr–P (3.60 to 3.82 Å) contacts, for the two new faces together.", "Another cut of this face gives 0.83 J/m²."]}, "run_times": {"this_property": ["The learned potential PET-OMat, first guess at the structure, which DFT may not use (14 atoms): 9 s on 4 vCPUs (Intel Xeon).", "The learned potential PET-OMat, screening and relaxations of candidate slabs, 4 runs (at most 112 atoms): from 76 s (1 face) to 6.2 min (13 faces) on 16 vCPUs, summing to 11 min.", "r²SCAN relaxation in a fixed cell, 2 runs (28 k-points, cell with vacuum, 5 steps): 4 s (42 atoms) and 5 s (56 atoms) on one H100 GPU.", "r²SCAN relaxation in a fixed cell, 2 runs (cell with vacuum, 5 steps): 34 s (28 atoms, 49 k-points) and 55 s (42 atoms, 28 k-points) on 16 vCPUs (AMD EPYC).", "r²SCAN single point, 2 runs: 4 s (42 atoms, 60 k-points, cell with vacuum) and 5 s (28 atoms, 462 k-points) on one H100 GPU.", "r²SCAN single point, 6 runs: from 35 s (14 atoms, 900 k-points) to 1.9 min (42 atoms, 66 k-points, cell with vacuum) on 16 vCPUs (AMD EPYC), summing to 5.9 min.", "Together these used 4.9 vCPU-hours and 19 s of an H100.", "These runs were for 4 cuts of its faces together."]}}